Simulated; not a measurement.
{"material": "amorphous Hf₆₅Al₂₀Si₁₅ oxynitride with 50% N", "nominal_atomic_percent": {"Al": 7.94, "Hf": 25.79, "N": 30.16, "O": 30.16, "Si": 5.95}, "how_its_cells_were_made": "The learned potential PET-MAD-S 1.6 cooled 6 melts of about 99 atoms (starting temperature 4400 to 4500 K) at 96 to 98 K/ps, with its pressure corrected to DFT's, to 45% of their starting temperature, and then to 300 K in a few ps. VASP, in r²SCAN+rVV10 without spin, then relaxed each glass's atoms and volume at 0 K. Springs kept the hot anions from pairing. So fast a quench leaves more disorder than a real glass has, and the composition may really crystallise or unmix.", "cells": 6, "density": {"method": "The volume that VASP's r²SCAN+rVV10 gave after the learned potential's quench.", "known_error": "It was 4% from the measured density (root mean square) in 45 oxide glasses and dense films.", "g_per_cm3": 8.03}, "thermal_conductivity": {"method": "Calculated by the harmonic theory of Allen and Feldman, in r²SCAN+rVV10 without spin, by our plane-wave PAW DFT code. That relaxed each cell's atoms again at its volume, to 0.003 eV/Å, and found its force constants by perturbation theory, at 500 eV and Γ. They were interpolated to 4×4×4 wavevectors, with the long-ranged forces of the Born charges. A mode's diffusivity sums its couplings to the others by the heat flux, and we gave that sum's delta function a Gaussian's standard deviation of 1.3 to 1.4 meV, which is four spacings of the lower half of the modes. The modes have Bose–Einstein statistics, and the structure is frozen at every temperature. Anharmonicity, the long free paths of sound waves, any electrons' heat and a film's interfaces are left out.", "known_error": "It usually reads low, and it failed its check on films. For about 55 bulk oxide glasses at room temperature, it gave a median 0.8 of the measured value, and 0.65 to 1.1 for eight in ten. About a quarter of those were measured as diffusivities, which we multiplied by our own heat capacities. For 19 oxide and nitride films the median was 0.8 too, but that range was 0.5 to 1.6, and it predicted the changes between one laboratory's films no better than assuming none. In–Zn and In–Ga–Zn oxides read 0.45 to 0.75, and no oxide of Hf or Zr could be checked. Other temperatures are nearly unchecked, and the cold values can be much lower still, as Si₃N₄'s was at 100 K.", "numerical_tests": "In tests on three to fourteen oxide cells each, other k-points, a higher cutoff or HSE06 moved the value at 300 K by under 2%. Twice the atoms moved Al₂O₃'s by 2%, and SiO₂'s by −1 ± 8%. VASP's force constants, with our own sum, agreed within 3% in two cells.", "at_300_k_w_per_m_k": 0.763, "its_standard_error_over_the_cells": 0.01, "by_cell_at_300_k_w_per_m_k": {"1": 0.732, "2": 0.727, "3": 0.752, "4": 0.777, "5": 0.798, "6": 0.793}, "thermal_diffusivity_at_300_k_mm2_per_s": 0.318, "by_temperature_w_per_m_k": {"100 K": 0.349, "150 K": 0.49, "200 K": 0.606, "250 K": 0.696, "300 K": 0.763, "400 K": 0.851, "500 K": 0.902, "600 K": 0.933}}, "minimum_thermal_conductivity": {"method": "Cahill and Pohl's formula, for comparison, with the speeds of sound from Voigt's averages of VASP's r²SCAN+rVV10 elastic constants. For those a learned potential proposed how the ions follow a strain.", "known_error": "For about 75 oxides and nitrides, the value at 300 K was a median 1.0 times the measured one, and 0.7 to 1.6 for eight in ten. Such cells' Young's moduli average about a fifth under the measured ones, so the speeds are probably a tenth low.", "longitudinal_and_transverse_speeds_km_per_s": [5.13, 2.77], "at_300_k_w_per_m_k": 0.99, "at_high_temperature_w_per_m_k": 1.1}, "thermodynamics": {"method": "Our harmonic sums over the same r²SCAN+rVV10 modes of our DFT code, at constant volume.", "known_error": "They weren't checked against measurements. They leave out anharmonicity, expansion, the glass transition and the configurational entropy.", "heat_capacity_j_per_g_k": {"100 K": 0.119, "150 K": 0.179, "200 K": 0.229, "250 K": 0.269, "300 K": 0.299, "400 K": 0.341, "500 K": 0.366, "600 K": 0.382}, "vibrational_entropy_at_300_k_j_per_k_and_mole_of_atoms": 18.1, "zero_point_energy_mev_per_atom": 78.0}, "vibrations": {"method": "Our sums over the same harmonic r²SCAN+rVV10 modes and Allen–Feldman diffusivities of our DFT code, with the cells pooled. A participation ratio is 1 where all atoms share a mode's energy equally.", "known_error": "They weren't checked against measurements. In four cells of various glasses, VASP's wavenumbers agreed within about 5 cm⁻¹ (root mean square). So small a cell describes the lowest band poorly, and overstates a localised mode's participation ratio.", "columns": ["per cent of the modes", "their mean diffusivity in mm²/s", "per cent of the conductivity at 300 K", "their mean participation ratio at Γ", "per cent of the infrared intensity at Γ, by the Born charges of every cell"], "by_wavenumber_per_cm": {"0 to 100": [8.8, 0.512, 20.0, 0.18, 0.9], "100 to 200": [17.0, 0.319, 23.3, 0.24, 3.9], "200 to 300": [12.6, 0.263, 13.1, 0.34, 10.5], "300 to 400": [12.0, 0.29, 12.4, 0.34, 14.5], "400 to 500": [13.1, 0.311, 12.5, 0.32, 19.2], "500 to 600": [11.4, 0.297, 8.7, 0.3, 18.2], "600 to 700": [8.6, 0.303, 5.5, 0.28, 11.3], "700 to 800": [7.3, 0.241, 3.0, 0.21, 8.8], "800 to 900": [5.0, 0.171, 1.1, 0.13, 5.8], "900 to 1000": [3.0, 0.106, 0.3, 0.07, 4.6], "1000 to 1100": [0.9, 0.064, 0.0, 0.03, 1.8], "1100 to 1200": [0.1, 0.029, 0.0, 0.02, 0.2], "1200 to 1300": [0.1, 0.011, 0.0, 0.02, 0.3]}}, "dielectric_response": {"method": "Perturbation theory in r²SCAN+rVV10 by our DFT code, on a shifted 2×2×2 mesh, with the ions' part from the harmonic modes at Γ. One soft mode can dominate that part in a cell, so these are medians over every cell.", "known_error": "These weren't themselves checked against measurements. In 356 oxide cells both constants were a median 2% above those of a method in VASP, whose static constant erred by about 25% against measured oxides. That one was 1.6 to 1.8 times too high for five of nine films with much La or Zr, and only 0.4 to 0.6 of the four highest measured constants, those of Nb₂O₅, SrTa₂O₆, LaLuO₃ and a bismuth borate.", "electronic_dielectric_constant": 5.18, "static_dielectric_constant": 21.9, "mean_born_charges_e": {"Al": 2.92, "Hf": 4.75, "N": -2.97, "O": -2.52, "Si": 3.39}}, "run_times": ["r²SCAN+rVV10 relaxation, perturbation theory with a field and Allen–Feldman sums in our DFT code, 6 runs (96 to 101 atoms): 515 to 923 s each on 16 vCPUs (AMD EPYC)."]}